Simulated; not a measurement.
{"formula": "RbAu2PS4", "space_group": "I222", "property": "spin–orbit splittings at the band edges", "method": {"name": "r²SCAN with spin–orbit coupling", "program": "dft", "known_error": "In our tests on 11 semiconductors with no atom heavier than tellurium, r²SCAN's split-off energies were typically 5% under the measured ones (in Carrier and Wei, arXiv:cond-mat/0403409), while its gaps are usually too narrow, and its spin splittings have had only one test against measurement (Sakano et al., arXiv:1205.3005)."}, "notes": ["The bands, and so the gap, were made self-consistent with spin–orbit coupling, with no atom moved.", "Coordinates of k are in the reciprocal axes of the conventional cell.", "The remaining notes are on the crystal's structure and ground state.", "The gap in r²SCAN+rVV10 is typically 20 to 30% too narrow, by our tests."], "values": {"r²SCAN_gap_without_the_coupling_eV": 1.75, "r²SCAN_gap_with_the_coupling_eV": 1.65, "valence_top_at": "near k = (0.07, 0, 1)", "conduction_bottom_at": "near k = (0.23, 0, 1)", "valence_spin_splitting_meV": 36, "valence_spin_splitting_coefficient_α_eV_Å": 0.27, "conduction_spin_splitting_meV": 76}, "structure": {"cell": {"a": 6.099, "b": 7.841, "c": 8.41}, "sites": [["Rb", "2a", 0, 0, 0], ["Au", "4j", 0, 0.5, 0.174], ["P", "2c", 0, 0, 0.5], ["S", "8k", 0.1832, 0.1613, 0.3565]], "relaxed_in": "r²SCAN+rVV10", "starting_structure": "a calculated one from the Alexandria database"}, "ground_state": {"method": "r²SCAN+rVV10", "program": "dft", "energy_above_hull_meV_per_atom": 44, "magnetic_order": "none"}, "notes_on_the_results": {"notes": ["Without the coupling, neither edge is a threefold level that lies clear of the other bands, so no split-off energy is given.", "Spins at the valence edge: the band's two branches lie 36 meV apart. The edge lies 0.069 Å⁻¹ from the zone-boundary point k = (0, 0, 1), where time reversal makes them meet, and 9.0 meV higher than the band there. Near that point they part by 2αk, with a linear coefficient α of 0.27 eV Å along [1 0 0], 0.23 along [0 0 1], and 0.11 at right angles to both. The spins point towards the point or away from it, in a radial pattern, one way where k lies along [0 1 0] and the other way where it lies across that. Their component along any one axis makes up at most 54% of their squared length, with each direction of k weighted by its splitting squared. Rashba's pattern makes up 0% of the spins' squared length, with the same weights.", "Spins at the conduction edge: the band's two branches lie 76 meV apart, with their spins along [1 0 0]. The edge is a valley away from the k-points at which time reversal makes them meet, so it has no linear coefficient. Of such points the band comes nearest to the edge at Γ, 120 meV higher, near which its branches part by 2αk, with α of 0.25 eV Å along [1 0 0] and 0.08 across it."]}, "run_times": {"this_property": ["r²SCAN single point, 2 runs (8 atoms): 14 s (45 k-points) and 19 s (192 k-points) on 4 vCPUs (Intel Xeon).", "r²SCAN single point with band energies, 2 runs (8 atoms, 45 k-points): 12 s (bands at 13 k-points) and 28 s (bands at 71 k-points) on 4 vCPUs (Intel Xeon).", "r²SCAN+SOC single point with band energies (8 atoms, 45 k-points, with a search for the band edges over many further k-points): 36 s on 16 vCPUs (Intel Xeon).", "Together these used 14 vCPU-minutes."]}}